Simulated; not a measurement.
{"series": "The residual resistivity of Re2Al (C11b) as it loses its order", "what_changes": "the long-range chemical order, and lastly the lattice", "about": "These values are gathered from the members' own records, and the series may have further members that aren't given here. A pair of members is compared in the methods that have both. The methods disagree on it if two put it in opposite orders, each by more than any stated margin, and it's otherwise too close to tell if one is within that margin. Signs are counted likewise. A percentage is null where the mean size is within the margin. Agreement between methods doesn't show that they're right.", "quantities": [{"quantity": "the residual resistivity, in µΩ·cm", "methods_and_checks": [{"for": ["an order of 0.74", "an order of -0.01"], "about": "The Kubo–Greenwood formula on plane-wave DFT in VASP, with our own extrapolation from an added scattering rate η to none, in three random supercells of about 200 sites, with their atoms at rest after relaxations by a learned potential and then PBEsol. The cells' scatter leaves a value unsure by several per cent or more, in all the methods alike, so close members' order is unsure. We didn't calculate whether a crystal would hold so much disorder. We compared about 680 of our results with about 3 defects for each 100 sites, in PBEsol, with the dilute limit by another method and program, which they needn't match exactly. In hosts with ample carriers, about 530 defects with no spin gave a median of 0.99 times that limit, with four fifths between 0.78 and 1.22 times, and all between 0.3 and 2.5. Another 70 weak scatterers, whose limit is under 5 µΩ·cm, gave 0.8 to 2.3 times, and 34 that were run with spin 0.2 to 1.9. In semimetals and other hosts with few carriers, 46 gave 0.1 to 3.3 times. That leaves out the cases that we call unresolved and ten whose guests lay in another place, and no larger amount was compared. The functionals share these errors, so their spread is no bound on them. This method narrowly passed its lab check on crystals. r²SCAN (or PBEsol, for three with moments) was off by a factor of 1.32 on average, where our limit for passing is 1.35, against the measured residual resistivities of 21 crystals with 2 to 26% of vacancies or solutes. It gave 0.6 to 1.3 times the measured value, but 3.5 times for one nitride whose perfect crystal is unstable. It put in the right order all ten pairs that differ only in amount, and whose measured values differ by over 20%. None had interstitials or exchanged atoms, and none was of NiAl, TiN, Ru, Mo, Rh or Ir."}, {"for": ["amorphous"], "about": "The Kubo–Greenwood formula on plane-wave DFT in VASP, with our own extrapolation from an added scattering rate η to none, in three glasses of about 140 atoms that a learned potential quenched, with their atoms at rest after relaxations by a learned potential and then PBEsol. The cells' scatter leaves a value unsure by several per cent or more, in all the methods alike, so close members' order is unsure. We haven't tested the size of the glass's cell, or the speed of its quench. This method missed its lab check on glasses. r²SCAN (or PBEsol, for one with moments) was off by a factor of 1.5 on average, where our limit for passing is 1.35, against the measured resistivities of 14 amorphous alloys of transition metals with Si, Al or N. It was too low for 12 of them, and sevenfold too low for the richest in Si. It also put two of Ti with Si in the wrong order, among three pairs that differ only in composition. All were of two elements, only one had N, and none had Cu, Ru, Rh, Ir, B, C, O or two transition metals."}], "members": [{"member": "an order of 0.74", "note": "A cell changed its shape by 3%, which a film's surroundings might not allow.", "r²SCAN": 213.0, "PBEsol": 205.0, "LDA": 203.0}, {"member": "an order of -0.01", "note": "A cell changed its shape by 5%, which a film's surroundings might not allow.", "r²SCAN": 188.0, "PBEsol": 178.0, "LDA": 176.0}, {"member": "amorphous", "note": "A relaxation stopped early, with forces of up to 0.10 eV/Å and pressures of up to 0.3 GPa.", "r²SCAN": 168.0, "PBEsol": 160.0, "LDA": 158.0}], "agreement": {"margin": 2.0, "all methods": {"on_each_member's_sign": {"agree": 3, "disagree": 0}, "on_each_pair's_order": {"agree": 3, "disagree": 0}}, "PBEsol against r²SCAN": {"on_each_member's_sign": {"agree": 3, "disagree": 0}, "on_each_pair's_order": {"agree": 3, "disagree": 0}, "mean_difference": -8.67, "mean_absolute_difference_as_percent_of_the_mean_size": 4.6, "mean_absolute_difference_in_changes_between_members_as_percent_of_their_mean_size": 4.4}, "LDA against r²SCAN": {"on_each_member's_sign": {"agree": 3, "disagree": 0}, "on_each_pair's_order": {"agree": 3, "disagree": 0}, "mean_difference": -10.7, "mean_absolute_difference_as_percent_of_the_mean_size": 5.6, "mean_absolute_difference_in_changes_between_members_as_percent_of_their_mean_size": 4.4}}}]}